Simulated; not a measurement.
{"formula": "Cd4ZnS5", "space_group": "R3m", "property": "Seebeck coefficient against doping and temperature", "of": {"carriers": "holes"}, "method": {"name": "Boltzmann equation at a constant relaxation time, on HSE06's bands with spin–orbit coupling, as our own script fitted them to its levels and r²SCAN's", "program": "The DFT code and BoltzTraP2 26.3.1", "known_error": "In our only tests with gaps over 1 eV in r²SCAN, on three oxides and TiCoSb, whose gaps reach 2.2 eV, it fell short of all 14 measured coefficients, typically by a third. Our checks add no k-points between the lines that a note describes, so a value can occasionally be off by several times what they show, above all where many bands cross near an edge, as in a supercell."}, "notes": ["Each mass is that of one parabolic band with as many holes and the same conductivity or Seebeck coefficient.", "The values without an axis are for grains of all orientations side by side.", "While one sign of carrier conducts, the coefficient depends on how the relaxation time changes with energy, and not on its length. The second set of values has scattering in proportion to the density of states, which in doped crystals missed measurements by more, nearly always falling short, and sometimes had the wrong sign.", "Doping only moves the Fermi level in the static crystal's bands, which is crude at 10²¹ per cm³. Phonon drag and polarons are left out, and whether the crystal can be so doped or so heated isn't calculated.", "The remaining notes are on the crystal's structure and ground state.", "The gap in r²SCAN is typically 20 to 30% too narrow, by our tests."], "caution": "Some of these results are doubtful; see the notes after them.", "structure": {"cell": {"a": 4.078, "c": 50.371}, "sites": [["Cd", "3a", 0, 0, 0], ["Cd", "3a", 0, 0, 0.1963], ["Cd", "3a", 0, 0, 0.4019], ["Cd", "3a", 0, 0, 0.5981], ["Zn", "3a", 0, 0, 0.7988], ["S", "3a", 0, 0, 0.0503], ["S", "3a", 0, 0, 0.2465], ["S", "3a", 0, 0, 0.4524], ["S", "3a", 0, 0, 0.6484], ["S", "3a", 0, 0, 0.8449]], "relaxed_in": "r²SCAN", "starting_structure": "a calculated one from the Alexandria database"}, "values": {"net_doping_per_cm3": [1e+18, 1e+19, 1e+20, 1e+21], "seebeck_coefficient_microvolt_per_K": {"300 K": [538, 343, 169, 66], "600 K": [659, 462, 272, 121], "900 K": [728, 530, 336, 163]}, "seebeck_coefficient_with_scattering_by_density_of_states_microvolt_per_K": {"300 K": [444, 254, 107, 34], "600 K": [574, 378, 196, 73], "900 K": [647, 449, 259, 107]}, "seebeck_coefficient_by_axis_microvolt_per_K": {"a": {"300 K": [538, 343, 167, 63], "600 K": [652, 455, 265, 116], "900 K": [721, 523, 329, 159]}, "c": {"300 K": [542, 348, 188, 81], "600 K": [703, 506, 317, 142], "900 K": [766, 568, 372, 181]}}, "conductivity_over_relaxation_time_1e18_per_ohm_m_s": {"300 K": [0.027, 0.26, 2.4, 22], "600 K": [0.023, 0.23, 2.2, 22], "900 K": [0.022, 0.22, 2.2, 21]}, "conductivity_over_relaxation_time_by_axis_1e18_per_ohm_m_s": {"a": {"300 K": [0.036, 0.35, 3.2, 26], "600 K": [0.03, 0.3, 2.9, 26], "900 K": [0.028, 0.28, 2.7, 26]}, "c": {"300 K": [0.0085, 0.083, 0.74, 12], "600 K": [0.0091, 0.091, 0.93, 12], "900 K": [0.011, 0.11, 1.1, 13]}}, "fermi_level_below_the_valence_band_top_eV": {"300 K": [-0.09, -0.03, 0.04, 0.2], "600 K": [-0.25, -0.13, 0.0, 0.19], "900 K": [-0.44, -0.26, -0.07, 0.16]}, "conductivity_mass_in_electron_masses": {"300 K": [1.1, 1.1, 1.2, 1.3], "600 K": [1.2, 1.2, 1.3, 1.3], "900 K": [1.3, 1.3, 1.3, 1.3]}, "seebeck_mass_in_electron_masses": {"300 K": [1.4, 1.4, 1.6, 2.3], "600 K": [1.8, 1.8, 1.9, 2.3], "900 K": [2.1, 2.1, 2.1, 2.3]}, "highest_power_factor_over_relaxation_time_1e10_W_per_m_K2_s": {"300 K": 9.4, "600 K": 31, "900 K": 57}, "doping_at_that_power_factor_per_cm3": {"300 K": 1e+21, "600 K": 1e+21, "900 K": 1e+21}, "seebeck_coefficient_at_that_power_factor_microvolt_per_K": {"300 K": 67, "600 K": 121, "900 K": 163}, "with_a_coefficient_of_at_least_100_microvolt_per_K": {"highest_power_factor_over_relaxation_time_1e10_W_per_m_K2_s": {"300 K": 8.0}, "doping_at_that_power_factor_per_cm3": {"300 K": 4e+20}, "seebeck_coefficient_at_that_power_factor_microvolt_per_K": {"300 K": 101}}, "gap_of_these_bands_eV": 2.18}, "ground_state": {"method": "r²SCAN", "program": "dft", "energy_above_hull_meV_per_atom": 24, "magnetic_order": "none"}, "notes_on_the_results": {"notes": ["The bands are r²SCAN's, corrected by a fit to HSE06's own levels at 34 k-points. Near the edges the fit misses a point that is left out of it by about 3 meV, on average.", "The bands have a gap of 2.18 eV, against a gap of 1.60 eV in r²SCAN with spin–orbit coupling.", "The sums count the calculated bands' states within 1.2 eV of the band edges, with BoltzTraP2's limit on the Fermi function's argument (fd._FD_XMAX) set to 60. For the second set, our script finds the mean squared velocity at each energy in bins of 0.005 meV, on up to eight randomly shifted k-meshes.", "BoltzTraP2 interpolated the bands from 714 k-points that symmetry leaves distinct, and misses further points near the edges by about 1 meV. The crystal's lattice planes lie up to 16.8 Å apart, so each k-point near a band edge was put on a line of 16 across the zone, at right angles to those planes. As a check, the sums were repeated with lines of half as many, and with a Fourier series that is smoother from one line to the next, each time with other random shifts. That changes the given tables of Seebeck coefficients and conductivities by 3% or less, with a coefficient's size taken as at least 86 μV/K and at most 500.", "The highest power factor is sought among the dopings of 10¹⁷ to 10²¹ per cm³ that give the coefficient the carriers' own sign, and leave the Fermi level within 0.5 eV of the gap. At 600 and 900 K it is still rising at one of those limits. At 300 K its coefficient is under 100 μV/K in size, so the carriers' own conduction of heat would leave a poor thermoelectric."]}, "run_times": {"this_property": ["r²SCAN+SOC single point with band energies, 10 runs (10 atoms, 49 k-points): from 11 s (bands at 10 k-points) to 55 s (bands at 104 k-points) on 16 vCPUs, summing to 6.6 min.", "r²SCAN+SOC single point with band energies (10 atoms, 49 k-points, bands at 4 k-points): 17 s on 4 vCPUs (AMD EPYC 9R45).", "Gaussian-process model of a hybrid's correction to the bands, 3 runs: 1 s each on 4 vCPUs (Intel Xeon), summing to 3 s.", "HSE06+SOC single point with band energies, 2 runs (10 atoms, 16 k-points, light settings): 3.2 min (bands at 12 k-points) and 4.5 min (bands at 18 k-points) on 16 vCPUs (AMD EPYC).", "BoltzTraP2, band interpolation and Boltzmann transport, 3 runs (10 atoms, 28 bands): from 34 s (366 irreducible k-points) to 66 s (714 irreducible k-points) on 4 vCPUs (Intel Xeon), summing to 2.6 min.", "Together these used 4.0 vCPU-hours."]}}